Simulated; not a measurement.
{"formula": "SnSe", "space_group": "Pnma", "property": "point defect", "of": {"defect": "Br on Se's site"}, "method": {"name": "HSE06 supercell at one k-point, with the atoms held where r²SCAN+rVV10 left them after a search in PBEsol, and corrected for its size", "program": "VASP 6.6.1, with our DFT code for the band gap and the permittivities, and pydefect 0.10.1 for the correction"}, "notes": ["Charges from +1 to −1 were calculated, in a supercell of 48 atoms whose images lie 10.0 Å apart. There, at one mean-value k-point, away from Γ, VASP relaxed ten defect structures with PBEsol, and then, with r²SCAN+rVV10, the best at each charge that the defect held. A relaxation stops, often at its first step in the second functional, once it is predicted to gain under 4 meV more in the first or 8 meV in the second, and that gain is counted. One that runs out of steps may have up to 50 meV left. The size correction (after Kumagai and Oba) uses a static permittivity of 26 to 37 by axis.", "Only the nearest neighbours are listed, so longer bonds may be left out.", "A shallow level's depth isn't the hybrid's own, since the model takes its mass and permittivity from the study in r²SCAN."], "caution": "Some of these results are doubtful; see the notes after them.", "values": {"host_band_gap_eV": 1.04, "stable_charges": [1, 0], "transition_levels": [{"charges": "+1/0", "above_valence_band_eV": 1.04, "below_conduction_band_eV": 0.0, "kind": "shallow donor"}]}, "structure": {"cell": {"a": 11.528, "b": 4.121, "c": 4.577}, "sites": [["Sn", "4c", 0.1179, 0.25, 0.1162], ["Se", "4c", 0.3536, 0.25, 0.0145]], "relaxed_in": "r²SCAN+rVV10", "starting_structure": "a calculated one from the Open Quantum Materials Database"}, "ground_state": {"method": "r²SCAN+rVV10", "program": "our DFT code", "energy_above_hull_meV_per_atom": 0, "magnetic_order": "none"}, "notes_on_the_results": {"notes": ["VASP then ran HSE06 on two of the defect's structures and on the perfect cell, with the atoms held. Those are the states that were stable in r²SCAN or might become so, and the hybrid hasn't tested any other charge. The valence-band top is the perfect cell's highest level, moved by r²SCAN's step from its k-point to the true top, and the gap of 1.0 eV is HSE06's by our DFT code. These values leave out spin–orbit coupling, which narrows the ground state's gap by 0.03 eV.", "As the Fermi level rises through the gap, the defect's charge goes from +1 to 0. (+1/0) is shallow: no deeper state of its electron was found, and a hydrogen-like model with a calculated band mass of 0.24 free-electron masses binds it by under 0.01 eV. No negative state was found to be stable in the gap.", "Counting from the valence-band top, the study from r²SCAN+rVV10's energies, in the same gap, has (+1/0) shallow, under 0.01 eV from the conduction-band bottom by a hydrogen-like model.", "At a charge of +1, it has 4 Sn at 2.93 to 3.55 Å, where Se had 4 Sn at 2.76 to 3.46 Å.", "In HSE06 some of the charge is in a band at a charge of 0, so that state is left out.", "At a charge of −1 the extra electrons spread widely from each of the search's usual starting structures that settled in PBEsol, whose conduction band lies too low. So four distorted starting structures were relaxed again at a k-point where that band lies 0.41 eV higher. The lowest structure that kept those electrons localised wasn't the best at that charge back at the usual k-point. A DX centre isn't ruled out.", "These further numbers aren't settled. A state at a charge of 0 isn't counted, since some of the charge is in a band. If it is counted, then by HSE06's own states, at +1 and 0, (+1/0) lies 0.08 eV inside the conduction band. The energy of so spread an electron depends on the cell. At its one k-point, the perfect crystal's lowest empty level lies 0.32 eV above the conduction-band bottom, and the electron gains up to 0.10 eV by exchange with itself.", "The remaining notes are on the crystal's structure and ground state.", "The crystal's relaxation began in space group Pmc2_1 with 8 atoms in the primitive cell, and ended within 0.03 Å of the higher symmetry of space group Pnma.", "At its size, the gap in r²SCAN+rVV10 is typically 20 to 40% too narrow, by our tests, and can be under half the real one."], "on_the_method": {"known_error": "Twenty donors' levels were 0.13 eV from measured ones on average, but the eight deeper than 0.1 eV were 0.3 off and the worst 1.2."}}, "run_times": {"this_property": ["Our DFT code, r²SCAN single point, 2 runs (8 atoms): 8 s (48 k-points) and 13 s (192 k-points) on 4 vCPUs (AMD EPYC).", "Our DFT code, r²SCAN single point with band energies, 3 runs (8 atoms, 48 k-points): from 11 s (bands at 27 k-points) to 17 s (bands at 50 k-points) on 4 vCPUs (AMD EPYC), summing to 45 s.", "Our DFT code, HSE06 single point with band energies (8 atoms, 72 k-points, bands at 5 k-points): 94 s on 16 vCPUs (AMD EPYC).", "Our DFT code, r²SCAN single point with band energies (8 atoms, 96 k-points, bands at 4 k-points): 16 s on 4 vCPUs (Intel Xeon).", "Our DFT code, r²SCAN DFPT Γ-point phonons, permittivity and Born charges with their ground state (8 atoms, 100 k-points, 440-point k-mesh for the density and further k-points of its own for the field's response): 2.2 min on 16 vCPUs (AMD EPYC).", "pydefect, finite-size charge corrections, 12 runs: 2 to 4 s each on 4 vCPUs (AMD EPYC), summing to 36 s.", "Its runs, timed or not, include those on the perfect crystal, and the semilocal search for the defect's structures."]}}